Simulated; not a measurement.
{"formula": "Ag6Mo10O33", "space_group": "P-1", "property": "point defect", "of": {"defect": "Nd on Ag's site", "site": ["Ag", "2i", 0.1606, 0.478, 0.2098]}, "method": {"name": "DD-RSH-CAM supercell at one k-point, with the atoms held where r²SCAN left them after a search in PBEsol, and corrected for its size, with the 4f electrons of Nd held in the core, as many as Nd³⁺ has", "program": "VASP 6.6.1, with our DFT code for the band gap and the permittivities, and pydefect 0.10.1 for the correction", "known_error": "This sort of defect wasn't checked systematically, but donors' levels deeper than 0.1 eV were 0.4 eV from measured ones on average, and anion vacancies' 0.2 eV; any level at which the 4f shell of Nd gains or loses an electron is missing, and so is any charge that needs one."}, "notes": ["Charges from +2 to 0 were calculated, in a supercell of 98 atoms whose images lie 9.5 Å apart. There, at one mean-value k-point, away from Γ, VASP relaxed twelve defect structures with PBEsol, and then, with r²SCAN, the best at each charge that the defect held. A relaxation stops, often at its first step in the second functional, once it is predicted to gain under 4 meV more in the first or 8 meV in the second, and that gain is counted. One that runs out of steps may have up to 50 meV left. The size correction (after Kumagai and Oba) uses a static permittivity of 12 to 30 by axis. Of three sites it is on the one that is lowest at a charge of +2, by 0.35 and 0.43 eV in PBEsol. Its other charges were started only there, and on another site its levels may differ.", "VASP then ran DD-RSH-CAM on three of the defect's structures and on the perfect cell, with the atoms held. Those are the states that were stable in r²SCAN or might become so, and the hybrid hasn't tested any other charge. The valence-band top is the perfect cell's highest level, moved by r²SCAN's step from its k-point to the true top, and the gap of 4.2 eV is DD-RSH-CAM's by our DFT code. DD-RSH-CAM's share of exact exchange falls from 100% at short range to 20% at long range, which is the inverse of the crystal's electronic permittivity, and is half way between at 0.4 Å. Where a band edge is made of d levels whose shell isn't full, DD-RSH-CAM's gap can be far too wide: by 1 to 3 eV in the monoxides from MnO to NiO (Liu et al., 2020, J. Phys.: Condens. Matter 32, 015502). In our tests it is 0.7 eV too wide in TiO₂, whose shell is empty, and in LiCoO₂, whose cobalt has no moment, it is 6.5 eV where HSE06 gives 4.2.", "The 4f electrons of Nd are held in the core, so any band edge, level or trapping that they would bring is left out.", "Only the nearest neighbours are listed, so longer bonds may be left out.", "The remaining notes are on the crystal's structure and ground state.", "r²SCAN puts Cu's and Ag's filled d levels too high, so such a compound's gap is typically 0.8 to 1.5 eV too narrow, and can close."], "caution": "Some of these results are doubtful; see the notes after them.", "structure": {"cell": {"a": 7.527, "b": 8.18, "c": 11.269, "alpha": 83.68, "beta": 77.36, "gamma": 74.75}, "sites": [["Ag", "2i", 0.1606, 0.478, 0.2098], ["Ag", "2i", 0.347, 0.0146, 0.2474], ["Ag", "2i", 0.494, 0.4472, 0.7621], ["Mo", "2i", 0.0678, 0.7647, 0.5074], ["Mo", "2i", 0.1505, 0.2041, 0.97], ["Mo", "2i", 0.182, -0.0007, 0.6842], ["Mo", "2i", 0.2904, 0.797, 0.9836], ["Mo", "2i", 0.4348, 0.2281, 0.4922], ["O", "1a", 0, 0, 0], ["O", "2i", 0.0302, 0.0115, 0.3764], ["O", "2i", 0.0373, 0.6201, 0.6264], ["O", "2i", 0.0993, 0.1713, 0.7742], ["O", "2i", 0.1054, 0.6686, 0.0218], ["O", "2i", 0.1787, 0.2122, 0.1181], ["O", "2i", 0.1778, 0.6512, 0.3814], ["O", "2i", 0.1864, 0.1756, 0.5188], ["O", "2i", 0.215, 0.8273, 0.7879], ["O", "2i", 0.2574, 0.3539, 0.8887], ["O", "2i", 0.2937, 0.8242, 0.5303], ["O", "2i", 0.327, 0.8006, 0.1301], ["O", "2i", 0.3484, 0.0065, 0.9208], ["O", "2i", 0.3915, 0.3826, 0.5917], ["O", "2i", 0.4049, 0.3306, 0.3531], ["O", "2i", 0.4432, 0.0148, 0.6216], ["O", "2i", 0.4839, 0.6509, 0.9147]], "relaxed_in": "r²SCAN", "starting_structure": "a calculated one from the Materials Project"}, "values": {"host_band_gap_eV": 4.25, "stable_charges": [2, 1, 0], "further_charges_may_be_stable": true, "transition_levels": [{"charges": "+2/+1", "above_valence_band_eV": 2.98, "below_conduction_band_eV": 1.27}, {"charges": "+1/0", "above_valence_band_eV": null, "below_conduction_band_eV": null}]}, "ground_state": {"method": "r²SCAN", "program": "our DFT code", "energy_above_hull_meV_per_atom": 15, "magnetic_order": "none"}, "notes_on_the_results": {"notes": ["As the Fermi level rises through the gap, the defect's charge goes from +2 to +1, then 0. (+2/+1) lies 2.98 eV above the valence-band top and 1.27 eV below the conduction-band bottom. (+1/0) isn't settled: at a charge of 0, a further electron may well be held like the one before it, but this method can't show by how much. It isn't known whether the defect can turn negative.", "Counting from the valence-band top, the study from r²SCAN's energies, in HSE06's gap of 3.1 eV, has (+2/+1) at 2.12 eV; (+1/0) not settled. That puts (+2/+1) 1.00 eV below HSE06's conduction-band bottom. That study's energy at a charge of +1 isn't plain r²SCAN's, whose self-interaction tends to spread a carrier. The trapped electron's energy is taken from its orbital, as calculated in the same structure without that carrier.", "At a charge of +2, it has 8 O at 2.39 to 2.80 Å, where Ag had 6 O at 2.32 to 2.73 Å, and lies 0.3 Å off the site, and one Ag atom has moved 1.9 Å away from the defect's site. At a charge of +1, with one unpaired electron and 73% of the atoms' spin on one Mo, it has 7 O at 2.31 to 2.59 Å, where Ag had 6 O at 2.32 to 2.73 Å, and lies 0.4 Å off the site, and one Ag atom has moved 1.7 Å away from the defect's site.", "At a charge of +1, DD-RSH-CAM leaves a force of 2.4 eV/Å, net of any in the perfect cell, on an atom, so that state might gain up to some tenths of an eV by relaxing. With self-interaction taken out, the study in r²SCAN traps an electron 1.00 eV from the conduction-band bottom, at a charge of +1. Methods can differ by half an eV or more on such a carrier, even on one structure."]}, "run_times": {"this_property": ["Our DFT code, r²SCAN DFPT permittivity and Born charges with their ground state (49 atoms, 32 k-points, further k-points of its own for the field's response): 2.2 min on 16 vCPUs (AMD EPYC).", "Our DFT code, RPA@r²SCAN dielectric matrix at one q-point with its ground state (49 atoms, 1 k-point, 2,721 empty bands, 100 eV screening cutoff): 2.1 min on 16 vCPUs (AMD EPYC).", "Our DFT code, DD-RSH-CAM single point (49 atoms, 18 k-points): 5.4 min on 32 vCPUs (AMD EPYC).", "Our DFT code, DD-RSH-CAM's screened stand-in single point with band energies (49 atoms, 18 k-points, bands at 4 k-points): 10 min on 32 vCPUs (AMD EPYC).", "Our DFT code, r²SCAN single point (49 atoms, 18 k-points): 11 s on 16 vCPUs (AMD EPYC).", "Our DFT code, HSE06 single point with band energies (49 atoms, 18 k-points, bands at 4 k-points): 8.1 min on 32 vCPUs (AMD EPYC).", "Our DFT code, r²SCAN single point with band energies (49 atoms, 32 k-points, bands at 4 k-points): 18 s on 16 vCPUs (AMD EPYC).", "Our DFT code, r²SCAN DFPT Γ-point phonons, permittivity and Born charges with their ground state (49 atoms, 32 k-points, further k-points of its own for the field's response): 8.8 min on 16 vCPUs (AMD EPYC).", "Our DFT code, r²SCAN DFPT Γ-point phonons with their ground state (49 atoms, 96 k-points): 34 min on 16 vCPUs (AMD EPYC).", "pydefect, finite-size charge corrections, 20 runs: 2 to 9 s each on 4 vCPUs, summing to 80 s.", "Its runs, timed or not, include those on the perfect crystal, and the semilocal search for the defect's structures."]}}